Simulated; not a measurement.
{"fragment": "BH2F", "formula": "BH2F", "face": "Ru(0001)", "about": "Part of a network of reactions for the thermal atomic layer deposition of Ru on itself. The slab was cut from the crystal at rev-vdW-DF2's lattice (a = 2.711, c = 4.276 Å), and is 6.4 Å thick, with its lowest 50% of atoms held. In rev-vdW-DF2's tests of this slab with Cl, CO and an adatom, a finer k-mesh than the energies' moved an energy of adsorption by up to 0.01 eV (0.5%), a wider cell (where the site was the same) by 0.01 eV (0.6%), and more held layers by 0.07 eV (3.3%), where the percentages are of those energies' mean size.", "method": "Plane-wave PAW DFT. rev-vdW-DF2 made the structures and vibrations, from starts that learned potentials proposed, and r²SCAN+rVV10, optB88-vdW and RPBE are single points on those structures. optB88-vdW is close kin to rev-vdW-DF2, so their agreement shows little, and RPBE has no dispersion, so it binds large fragments too weakly. A star marks what is adsorbed. Each fragment is alone in its cell on a clean face, where a film that grows is crowded and rough. Energies are electronic, with no zero-point energy unless they say so. The slab is Ru64, with its lowest 32 atoms held, in a cell of 1.02 nm² by 22.5 Å, with a dipole correction. Its k-mesh is 2×2 shifted for structures and 3×3 shifted for energies, which are extrapolated from a Gaussian smearing of 0.2 eV. Each energy had a search for lower electronic states. rev-vdW-DF2's also tested for a magnet, and the other methods have spin only where it found one. Free molecules and solids were relaxed in rev-vdW-DF2 too, in cells and meshes of their own, and each method has one cutoff for them and the slab. Atoms count as bonded within 1.22 times the sum of their covalent radii plus 0.1 Å, and hollows of different stacking aren't told apart. Wavenumbers are with the slab held still, so by the reduced mass the stretch of a bond to one of its atoms is too low, by up to about half where that atom is much the lighter.", "search": "The learned potential PET-MAD relaxed 40 starts, which were made by docking it at random sites. It then tried 16 changes to the lowest. Another learned potential relaxed 96 more starts. DFT relaxed 2 of the proposed structures.", "known_errors": ["Against 9 binding energies of H, O and small molecules on Ru, Rh and Ir, derived from measurements, the mean absolute error was 0.33 eV (29% of the mean size) in rev-vdW-DF2, 0.49 (43%) in r²SCAN+rVV10, 0.33 (29%) in optB88-vdW and 0.29 (25%) in RPBE. In rev-vdW-DF2, all of them were too strong. RPBE's error is mostly that of NH₃ and two alkanes, which it binds too weakly or not at all. In rev-vdW-DF2, 7 differences between them of over 0.2 eV (0.61 on average) were 25% off, and 100% had the right sign. So rev-vdW-DF2 missed our pass mark (0.2 eV and 25%, with differences under 50% off and 85% right in sign). Trends between faces are barely tested. No measured case had a halogen, a precursor or a large ligand, or was on Mo or a compound.", "A random 75 early fragments were searched again, about three times as hard and from another seed. In rev-vdW-DF2 that found a state over 0.1 eV lower (3% of a mean formation energy) in 6 of them, by at most 0.8 eV. The larger ones among them had had about 50 to 65 starts on PET-MAD, where later ones have 112."], "first_starts_that_became_something_else_on_PET-MAD": {"BF* + 2 H*": 11, "BHF* + H*": 5}, "adsorption_energy_eV": {"reaction": "BH2F(g) → BH2F*", "rev-vdW-DF2": -2.2, "r²SCAN+rVV10": -2.56, "optB88-vdW": -1.99, "RPBE": -1.62, "range": "0.94 eV, 45% of their mean size (0.57 eV without RPBE)", "signs": "agree"}, "formation_energy_eV": {"reaction": "BH3(g) + HF(g) → BH2F* + H2(g)", "rev-vdW-DF2": -3.63, "r²SCAN+rVV10": -3.99, "optB88-vdW": -3.45, "RPBE": -2.93, "range": "1.06 eV, 30% of their mean size (0.54 eV without RPBE)", "signs": "agree"}, "desorption": {"about": "Whole, by detailed balance with an ideal gas, assuming that every collision sticks with no barrier, on 15 sites a nm². It may react sooner. The adsorbate's atoms vibrate harmonically on a rigid slab, with imaginary modes and those under 50 cm⁻¹ raised to that, which understates the entropy of what is loosely bound.", "°C": [200, 300, 400], "rev-vdW-DF2_zero_point_change_on_adsorbing_eV": -0.08, "free_energy_of_adsorption_at_10_Pa_eV": {"rev-vdW-DF2": [-1.11, -0.88, -0.64], "r²SCAN+rVV10": [-1.47, -1.23, -1.0], "optB88-vdW": [-0.91, -0.67, -0.44], "RPBE": [-0.53, -0.3, -0.06]}, "log10_rate_constant_per_s": {"rev-vdW-DF2": [-7.7, -3.6, -0.7], "r²SCAN+rVV10": [-11.5, -6.7, -3.4], "optB88-vdW": [-5.5, -1.8, 0.8], "RPBE": [-1.5, 1.5, 3.6], "range": [10.0, 8.2, 7.0], "range_without_RPBE": [6.0, 4.9, 4.2]}}, "in_rev-vdW-DF2": {"bonded": "B to 3 Ru; H to 1 Ru (×2)", "bonds_to_the_slab_Å": {"B1–Ru(s)": [2.16, 2.16, 2.35], "H2–Ru(s)": [1.67], "H3–Ru(s)": [1.67]}, "own_bonds_Å": {"B1–F4": 1.34}, "bader_charge_e": -0.25, "bader_charges_e": {"B1": 1.01, "H2": -0.21, "H3": -0.21, "F4": -0.83}, "work_function_eV": {"clean": 5.3, "with_it": 5.42}, "d_band_centre_of_the_bonded_atoms_when_clean_eV": -1.46, "largest_move_of_a_slab_atom_Å": 0.08, "wavenumbers_cm-1": "88 118 234 246 365 452 499 680 726 1171 1840 1858", "poses_and_their_eV_above_it_on_the_structures_mesh": [["B to 3 Ru; H to 1 Ru (×2)", 0.0], ["B to 3 Ru; H to 1 Ru (×2)", 0.08]], "structure_Å": "B1 0.00 0.00 1.59; H2 0.14 1.54 1.72; H3 1.41 -0.64 1.71; F4 -0.46 -0.27 2.83; Ru(s) -1.52 -0.88 0.04; Ru(s) 1.26 -0.86 0.06; Ru(s) -0.11 1.53 0.07"}, "run_times": ["a search for a fragment's poses with the learned potential PET-MAD (68 atoms): 184 s on 16 vCPUs (Intel Xeon).", "relaxations with a learned potential, and not DFT (68 atoms): 14 s on one shared H100.", "rev-vdW-DF2 relaxation of a slab, 3 runs (64 to 68 atoms): 29 to 49 s each on 16 vCPUs (AMD EPYC).", "rev-vdW-DF2 single point on a slab, with a search for lower electronic states, 3 runs (64 to 68 atoms): 16 to 310 s each on 16 vCPUs (AMD EPYC).", "r²SCAN+rVV10 single point on a slab, with a search for lower electronic states, 2 runs (64 to 68 atoms): 130 to 535 s each on 16 vCPUs (AMD EPYC).", "optB88-vdW single point on a slab, with a search for lower electronic states, 2 runs (64 to 68 atoms): 32 to 45 s each on 16 vCPUs (AMD EPYC).", "RPBE single point on a slab, with a search for lower electronic states, 2 runs (64 to 68 atoms): 24 to 201 s each on 16 vCPUs (AMD EPYC, Intel Xeon).", "rev-vdW-DF2 force constants of an adsorbate by finite differences in the DFT code (68 atoms): 287 s on 16 vCPUs (AMD EPYC)."]}